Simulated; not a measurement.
{"formula": "MoS2", "space_group": "P6_3/mmc", "property": "point defect", "of": {"defect": "Ga on Mo's site"}, "method": {"name": "HSE06 supercell at one k-point, with the atoms relaxed from where r²SCAN+rVV10 left them after a search in PBEsol, and corrected for its size, with r²SCAN+rVV10's changes of energy in a larger supercell of 114 atoms", "program": "VASP 6.6.1, with our DFT code for the band gap and the permittivities, and pydefect 0.10.1 for the correction", "known_error": "This sort of defect wasn't checked systematically, but donors' levels deeper than 0.1 eV were 0.3 eV from measured ones on average, and anion vacancies' 0.5 eV; those tests had no larger supercell and no relaxation in the hybrid. This method failed a later check on impurities of many sorts, though it would have passed without the cases in Ge. It missed 11 of 52 measured levels, and we allowed at most a fifth. With each missed one put at a band edge, it was off by 17% of the gap on average, and a guess of mid-gap by 24%. That leaves out 54 more, which it hadn't settled or hadn't been run for. Of the 33 in hosts other than Ge it missed 2, and was off by 9%, against that guess's 24%."}, "notes": ["Charges from +1 to −1 were calculated, in a supercell of 54 atoms whose images lie 9.5 Å apart. There, at one mean-value k-point, away from Γ, VASP relaxed eleven defect structures with PBEsol, and then, with r²SCAN+rVV10, the best at each charge that the defect held. A relaxation stops, often at its first step in the second functional, once it is predicted to gain under 4 meV more in the first or 8 meV in the second, and that gain is counted. One that runs out of steps may have up to 50 meV left. The size correction (after Kumagai and Oba) uses a static permittivity of 5.8 to 14.8 by axis.", "No charge more negative than −1 was calculated, though it may reach one, so a level may be missing. This Ga has three valence electrons fewer than the Mo that it replaces, so the defect could take electrons as far as a charge of −3, and may well have further acceptor levels. Each charge's spin was chosen at a k-point that splits degenerate levels, and in PBEsol unless another came close there, so a higher one may be the true one. Only the nearest neighbours are listed, so longer bonds may be left out."], "caution": "Some of these results are doubtful; see the notes after them.", "structure": {"cell": {"a": 3.173, "c": 12.435}, "sites": [["Mo", "2c", "1/3", "2/3", 0.25], ["S", "4f", "1/3", "2/3", 0.6249]], "relaxed_in": "r²SCAN+rVV10", "starting_structure": "a measured one from the Crystallography Open Database"}, "values": {"host_band_gap_eV": 1.45, "stable_charges": [0, -1], "further_charges_may_be_stable": true, "transition_levels": [{"charges": "0/-1", "above_valence_band_eV": 0.34, "below_conduction_band_eV": 1.11}], "capture_of_a_carrier": {"charge_before": 0, "captures": "electron", "zero_phonon_line_eV": 1.11, "relaxation_energy_eV": 0.02, "mean_phonon_energy_meV": null, "huang_rhys_factor": null, "classical_barrier_to_nonradiative_capture_eV": null, "emission_peak_if_radiative_eV": 1.09, "emission_width_at_300_K_eV": 0.08}}, "ground_state": {"method": "r²SCAN+rVV10", "program": "our DFT code", "energy_above_hull_meV_per_atom": 0, "magnetic_order": "none"}, "notes_on_the_results": {"notes": ["VASP then relaxed the perfect cell and three of the defect's structures in HSE06, on the same lattice but without dispersion forces. The perfect cell's atoms moved by up to 0.02 Å, which gained 0.19 eV, and the defect's structures were given the same moves beforehand. The valence-band top is the perfect cell's highest level, moved by r²SCAN's step from its k-point to the true top. The gap of 1.45 eV is HSE06's by our DFT code on r²SCAN's structure, less the 0.02 eV by which relaxing narrowed it at the cell's k-point.", "With r²SCAN+rVV10, VASP also relaxed the states that are stable or nearly so in a larger supercell, of 114 atoms whose images lie 13.8 Å apart, and corrected them likewise. That changed their energies by +0.14 eV at +1, +0.07 eV at 0 and +0.03 eV at −1. HSE06 wasn't run in that cell, and its energies at those charges are given the same changes.", "As the Fermi level rises through the gap, the defect's charge goes from 0 to −1. (0/−1) lies 0.34 eV above the valence-band top and 1.11 eV below the conduction-band bottom. No positive state was found to be stable in the gap.", "Counting from the valence-band top, the study from r²SCAN+rVV10's energies, in HSE06's gap of 1.47 eV on r²SCAN's structure, has (0/−1) at 0.33 eV.", "At a charge of −1, with two unpaired electrons and 76% of the atoms' spin on four Mo, it has 6 S at 2.42 Å, where Mo had 6 S at 2.39 Å. At a charge of 0, with one unpaired electron and 87% of the atoms' spin on six Mo, it has 6 S at 2.44 Å, where Mo had 6 S at 2.39 Å.", "The defect's own relaxation in HSE06 gained 0.02 eV at +1, 0.01 eV at 0 and 0.00 eV at −1.", "At a charge of 0 the defect can capture an electron from the conduction-band bottom, which frees 1.11 eV. The atoms then move, by 0.5 amu^½ Å in mass-weighted distance, and give 0.02 eV to phonons, so the emission peaks at 1.09 eV. They relax too little within the cell for the phonons' energy to be told from noise, but by a classical estimate the band is 0.08 eV wide at half its height at 300 K. As it came, that energy is 35 meV, for a Huang–Rhys factor of 0.7, which is only for information. The two states' parabolas cross 12.4 eV up, which is the classical barrier to capture without light. Any error in HSE06's gap passes into these energies. With so little relaxation the barrier can't be told from noise either. In our one test, HSE06 put the emission of C in GaN 0.6 eV too low.", "In r²SCAN another spin lay about as low at a charge of −1. The hybrid wasn't run with that spin, so such a charge may be more stable than it seems here.", "The functionals r²SCAN+rVV10 and HSE06 agree that this defect can turn negative (an acceptor level), and that it is stable at a charge of 0 and −1. A level counts here however deep it is, and needn't dope the crystal. Further charges may be stable in each. The one level that can be compared is (0/−1): r²SCAN+rVV10 and HSE06 put it 22% and 23% of the way up their gaps, and differ by 1% of the gap. These results aren't independent: the hybrid starts from r²SCAN+rVV10's structures and spins and tries no other charge, and r²SCAN+rVV10 takes HSE06's band edges. The defect wasn't calculated in DD-RSH-CAM.", "Across a series of dopants on Mo's site in this crystal, r²SCAN+rVV10, HSE06 and DD-RSH-CAM agree on the trend of the levels that all three give as values. Among 20 dopants, 224 pairs of those levels have the same charges and lie at least 5% of the gap apart in some functional, and all three put 224 of these pairs in the same order. That leaves out any level that one of them doesn't settle, on which they may agree less. On whether a dopant can turn positive, negative, both or neither anywhere in the gap, they agree for 19 of the 20 whose stable charges all three give.", "The remaining notes are on the crystal's structure and ground state.", "At its size, the gap in r²SCAN+rVV10 is typically 20 to 40% too narrow, by our tests, and can be under half the real one."]}, "run_times": {"this_property": ["Our DFT code, r²SCAN single point, 2 runs (6 atoms): 4 s (98 k-points) and 9 s (432 k-points) on 4 vCPUs (Intel Xeon).", "Our DFT code, r²SCAN single point with band energies, 4 runs (6 atoms): from 7 s (98 k-points, bands at 8 k-points) to 11 s (98 k-points, bands at 79 k-points) on 4 vCPUs (Intel Xeon), summing to 34 s.", "Our DFT code, HSE06 single point with band energies (6 atoms, 243 k-points, bands at 4 k-points): 47 s on 16 vCPUs (Intel Xeon).", "Our DFT code, r²SCAN DFPT Γ-point phonons, permittivity and Born charges with their ground state (6 atoms, 243 k-points, further k-points of its own for the field's response): 12 s on 16 vCPUs (Intel Xeon).", "pydefect, finite-size charge corrections, 18 runs: 2 to 3 s each on 4 vCPUs (AMD EPYC), summing to 37 s.", "Its runs, timed or not, include those on the perfect crystal, and the semilocal search for the defect's structures."]}}